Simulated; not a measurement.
{"formula": "LaAgTa2O7", "space_group": "I-4m2", "property": "band gap", "method": {"name": "HSE06, without phonons or spin–orbit coupling, but for the values that name the coupling", "program": "dft", "known_error": "In our tests on 25 oxides of early transition metals to which it gave 2 to 4 eV, HSE06 missed the measured gap, mostly an edge of absorption, by 0.4 eV on average, and was usually too wide."}, "notes": ["The change that spin–orbit coupling makes to the gap is from HSE06 made self-consistent with it.", "Coordinates of k are in the reciprocal axes of the conventional cell."], "structure": {"cell": {"a": 3.886, "c": 21.496}, "sites": [["Ag", "2a", 0, 0, 0], ["La", "2c", 0, 0.5, 0.25], ["Ta", "4f", 0, 0.5, 0.6446], ["O", "2d", 0, 0.5, 0.75], ["O", "4e", 0, 0, 0.1637], ["O", "4e", 0, 0, 0.3352], ["O", "4f", 0, 0.5, 0.5613]], "relaxed_in": "r²SCAN", "starting_structure": "a calculated one from the Materials Project"}, "values": {"band_gap_eV": 2.99, "gap_type": "direct", "valence_top_at": "Γ", "conduction_bottom_at": "Γ", "least_direct_gap_eV": 2.99, "band_gap_with_spin_orbit_eV": 2.81, "least_direct_gap_with_spin_orbit_eV": 2.81}, "ground_state": {"method": "r²SCAN", "program": "dft", "energy_above_hull_meV_per_atom": 57, "band_gap_eV": 1.87, "band_gap_with_spin_orbit_eV": 1.68, "magnetic_order": "none"}, "notes_on_the_results": {"notes": ["The conduction bands are as low at the zone-boundary point k = (0, 0, 1), to within 0.01 eV."]}, "run_times": {"this_property": ["HSE06 single point with band energies, 2 runs (11 atoms): 16 s (25 k-points, bands at 2 k-points) and 25 s (72 k-points, bands at 1 k-point) on 16 vCPUs (AMD EPYC).", "HSE06+SOC single point with band energies (11 atoms, 25 k-points, bands at 2 k-points): 74 s on 16 vCPUs (AMD EPYC).", "Together these used 31 vCPU-minutes."]}}